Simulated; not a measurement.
{"formula": "PbN2Br2", "space_group": "C2/m", "property": "refractive index and optical absorption", "method": {"name": "r²SCAN with spin–orbit coupling, by independent particles, with the shift that would give HSE06's gap without the coupling, and without excitons, local fields or phonons", "program": "dft", "known_error": "In our tests it missed 15 measured gaps of compounds of Tl, Pb or Bi by 0.4 eV on average, mostly too low, and eight refractive indices were 4% too high."}, "notes": ["Each transition is smeared by 0.1 eV, which limits how well an onset is placed.", "Local fields would lower the index and the absorption most for light polarised perpendicular to its layers. In our tests on four layered semiconductors, that index less the one within the layers was 0.2 to 0.6 too high, so a large birefringence may be half the real one, and a small one many times too small or of the wrong sign.", "In our tests on five halides of Tl or Pb, HSE06's gap with the coupling was 0.4 to 1.0 eV narrower than the measured one.", "The remaining notes are on the crystal's structure and ground state.", "Without spin–orbit coupling, the gap in r²SCAN+rVV10 of a halide of Tl or Pb is typically about 10% too narrow.", "With spin–orbit coupling a gap in r²SCAN+rVV10 is usually too narrow, so it needn't be nearer the real one than the gap without."], "values": {"refractive_index_at_long_wavelengths": 1.97, "electronic_permittivity": 3.89, "refractive_index_at_589_nm": 2.08, "refractive_index_at_589_nm_by_polarisation": {"nearly perpendicular to the ab plane": 1.99, "along b": 2.1, "at 7° from a": 2.14}, "birefringence_at_long_wavelengths": 0.12, "birefringence_at_589_nm": 0.144, "abbe_number": 12, "onset_of_direct_absorption_at_1_per_μm_eV": 3.42, "onset_above_band_gap_eV": 0.33, "onset_of_direct_absorption_at_10_per_μm_eV": 3.64, "direct_absorption_at_589_nm_per_μm": 0, "efficiency_of_an_ideal_solar_cell_0.5_μm_thick_by_direct_absorption_percent": 1.4}, "structure": {"cell": {"a": 7.557, "b": 4.396, "c": 9.453, "beta": 99.32}, "sites": [["Pb", "2a", 0, 0, 0], ["N", "4i", 0.0579, 0, 0.472], ["Br", "4i", 0.3707, 0, 0.1806]], "relaxed_in": "r²SCAN+rVV10", "starting_structure": "a calculated one from the Alexandria database"}, "ground_state": {"method": "r²SCAN+rVV10", "program": "dft", "energy_above_hull_meV_per_atom": 37, "magnetic_order": "none"}, "notes_on_the_results": {"notes": ["Every transition is moved up by 0.47 eV, which without the coupling would make the least direct gap 4.01 eV, as in HSE06. The coupling narrows r²SCAN's least direct gap by 0.59 eV, to 2.95 eV, which the shift makes 3.42 eV. It narrows r²SCAN's band gap by 0.56 eV, and the same change turns the 3.65 eV in HSE06 into 3.09 eV.", "All polarisations reach 1 per μm together, at 3.42 eV.", "Up to 10 eV, the mean ε₂, smoothed by 0.1 eV, has peaks of 4.8 at 4.4 eV, 5.5 at 5.2 eV, 5.6 at 6.6 eV and 1.3 at 8.6 eV.", "Sunlight (AM1.5G) offers 1.4 mA/cm² above the band gap of 3.09 eV, of which a film 500 nm thick on a mirror, with no reflection at its front, absorbs 0.6 by direct transitions. With only the radiative loss of a perfect absorber with that gap, a film's efficiency would be 1.4%. With so indirect a gap a real film also absorbs with a phonon's help, as silicon does, and could be far more efficient.", "Without the coupling, by the same functional and shift, absorption would reach 1 per μm at 4.03 eV, which is 0.38 eV above its band gap of 3.65 eV; the spread between polarisations would be 0.33 eV; the index at 589 nm would be 2.00; the Abbe number would be 17.2; a film's efficiency would be 0.0%."]}, "run_times": {"this_property": ["r²SCAN single point, 2 runs (5 atoms): 5 s (72 k-points) and 10 s (300 k-points) on 4 vCPUs (Intel Xeon).", "r²SCAN single point with band energies, 3 runs (5 atoms, 72 k-points): from 10 s (bands at 17 k-points) to 20 s (bands at 130 k-points) on 4 vCPUs (Intel Xeon), summing to 49 s.", "HSE06 single point with band energies (5 atoms, 36 k-points, bands at 6 k-points): 16 s on 16 vCPUs (Intel Xeon).", "r²SCAN+SOC single point with band energies (5 atoms, 72 k-points, with a search for the band edges over many further k-points): 10 s on 16 vCPUs (Intel Xeon).", "r²SCAN+SOC single point with independent-particle optics (5 atoms, 180 k-points, 4,860-point k-mesh for the optics, 94 bands): 4.5 min on 16 vCPUs (Intel Xeon).", "r²SCAN single point with independent-particle optics (5 atoms, 180 k-points, 4,860-point k-mesh for the optics, 47 bands): 48 s on 16 vCPUs (Intel Xeon).", "r²SCAN single point with independent-particle optics (5 atoms, 120 k-points, 60-point k-mesh for the optics, 47 bands, k·p interpolation between the k-points): 36 s on 4 vCPUs (Intel Xeon).", "Together these used 98 vCPU-minutes."]}}